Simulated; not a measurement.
{"material": "Li(110) on Ta₂Si(101) (CuAl₂ structure)", "family": "metal films on silicides and a germanide", "design": {"metal": "Li(110)", "substrate": "Ta2Si(101)"}, "interface": "Li(110) on Ta₂Si(101) (CuAl₂ structure)", "metal_structure": "bcc", "model": "A clean film on a clean face, at 0 K. It is strained to a common cell with at least six of its atoms to a layer, and never to a smaller one or a multiple of that, even where the two lattices match, so it usually meets the face at many different sites. The work of adhesion is the work to part them, or twice the metal's surface energy if that is less. The contact angle follows from it by the Young–Dupré equation.", "method": "r²SCAN+rVV10 with PAW at 450 eV, in the DFT code. The learned potential PET-MAD searched for the face's reconstruction and the film's placing, and DFT relaxed the lowest that it found, with the ceramic's lower half held and the film's outer layers rigid. There is no dipole correction. Each material's crystal and surface energy, and an insulator's band edges, were calculated once beforehand, and aren't among this design's timed runs.", "check_against_measurements": {"summary": "No measurement of wetting was found for these crystals, so the values are unchecked. On insulating oxides and halides, the same method's changes were 0.73 J/m² off, against 0.84 for predicting none.", "properties": {}}, "caution": "Some of these results are doubtful; see the notes after them.", "work_of_adhesion_J_per_m2": 1.1, "work_to_part_J_per_m2": 2.29, "work_to_part_before_sides_relax_J_per_m2": 2.63, "work_to_part_by_PET_MAD_J_per_m2": 2.1, "given_back_as_sides_relax_J_per_m2": {"film": 0.29, "ceramic": 0.04}, "contact_angle_degrees": 0, "metal_surface_energy_J_per_m2": 0.55, "ceramic_surface_energy_mean_of_both_faces_J_per_m2": 3.06, "first_layer_above_highest_ceramic_atom_angstrom": 1.86, "first_layer_to_nearest_ceramic_atom": {"Li–Ta": {"least_angstrom": 2.78, "mean_angstrom": 2.92, "film_atoms": 6, "film_atoms_near_the_least": 6, "near_means_within_angstrom": 0.35}, "Li–Si": {"least_angstrom": 2.5, "mean_angstrom": 2.6, "film_atoms": 6, "film_atoms_near_the_least": 6, "near_means_within_angstrom": 0.35}}, "in_the_top_angstrom_of_a_cell_of_the_bare_face": "1 Si and 2 Ta", "area_angstrom2": 48.9, "film_principal_strains": [0.0226, -0.0653], "angle_as_laid_between_film_shortest_in_plane_bond_and_face_shortest_repeat_degrees": 16.6, "k_mesh": [4, 3, 1], "crystals": ["Ta₂Si is indexed in I4/mcm, with a = 6.153 Å, c = 5.041 Å, as DFT relaxed it. It started from the Materials Project's entry mp-2783, which PET-MAD relaxed first."], "structure_relaxed_by_PET_MAD": {"cell_angstrom": [[3.765, 4.867, 0.0], [-6.291, 4.867, 0.0], [0.0, 0.0, 30.607]], "elements": ["Ta", "Ta", "Si", "Si", "Ta", "Ta", "Ta", "Ta", "Si", "Si", "Ta", "Ta", "Ta", "Ta", "Si", "Si", "Ta", "Ta", "Ta", "Ta", "Si", "Si", "Ta", "Ta", "Ta", "Ta", "Si", "Si", "Ta", "Ta", "Ta", "Ta", "Si", "Si", "Ta", "Ta", "Li", "Li", "Li", "Li", "Li", "Li", "Li", "Li", "Li", "Li", "Li", "Li", "Li", "Li", "Li", "Li", "Li", "Li", "Li", "Li", "Li", "Li", "Li", "Li"], "positions_angstrom": [[-0.745, 3.185, 5.583], [-2.009, 8.052, 5.583], [1.822, 2.457, 5.5], [0.559, 7.324, 5.5], [-3.141, 5.078, 6.112], [1.888, 5.078, 6.112], [0.558, 0.839, 7.254], [-0.705, 5.706, 7.254], [0.638, 3.444, 7.668], [-4.39, 3.444, 7.668], [-3.166, 7.62, 7.96], [-1.903, 2.754, 7.96], [-3.175, 5.107, 9.278], [1.854, 5.107, 9.278], [-0.665, 4.405, 9.57], [-5.693, 4.405, 9.57], [0.628, 2.134, 9.935], [-0.636, 7.001, 9.935], [-3.227, 7.616, 11.182], [-1.963, 2.75, 11.183], [-1.903, 5.357, 11.561], [-0.639, 0.49, 11.562], [0.608, 4.645, 11.899], [-4.419, 4.643, 11.898], [0.626, 2.156, 13.164], [-0.637, 7.022, 13.165], [-3.175, 6.319, 13.473], [1.853, 6.32, 13.477], [-3.097, 8.93, 13.86], [-1.826, 4.066, 13.866], [0.596, 4.676, 15.071], [-4.439, 4.664, 15.048], [-4.346, 7.277, 15.539], [-3.08, 2.416, 15.542], [-1.782, 6.519, 15.624], [-0.518, 1.663, 15.624], [-1.79, 4.088, 16.95], [-0.544, 8.107, 17.778], [-3.027, 8.888, 16.92], [-5.642, 8.238, 17.841], [-4.198, 5.954, 17.656], [-5.102, 10.936, 17.719], [-1.151, 2.957, 20.021], [0.7, 5.433, 20.381], [-1.866, 6.09, 19.258], [-4.335, 7.305, 20.338], [-0.042, 8.803, 20.368], [-2.691, 9.896, 19.617], [-1.585, 4.702, 22.65], [0.297, 7.135, 22.65], [-2.428, 7.946, 22.65], [-5.152, 8.757, 22.65], [-4.31, 5.513, 22.65], [-3.27, 11.191, 22.65], [-1.164, 3.079, 25.107], [0.718, 5.513, 25.107], [-2.006, 6.324, 25.107], [-4.731, 7.135, 25.107], [-0.124, 8.757, 25.107], [-2.849, 9.568, 25.107]]}, "structure_relaxed_by_DFT": {"cell_angstrom": [[3.765, 4.867, 0.0], [-6.291, 4.867, 0.0], [0.0, 0.0, 30.607]], "elements": ["Ta", "Ta", "Si", "Si", "Ta", "Ta", "Ta", "Ta", "Si", "Si", "Ta", "Ta", "Ta", "Ta", "Si", "Si", "Ta", "Ta", "Ta", "Ta", "Si", "Si", "Ta", "Ta", "Ta", "Ta", "Si", "Si", "Ta", "Ta", "Ta", "Ta", "Si", "Si", "Ta", "Ta", "Li", "Li", "Li", "Li", "Li", "Li", "Li", "Li", "Li", "Li", "Li", "Li", "Li", "Li", "Li", "Li", "Li", "Li", "Li", "Li", "Li", "Li", "Li", "Li"], "positions_angstrom": [[-0.745, 3.185, 5.583], [-2.009, 8.052, 5.583], [1.822, 2.457, 5.5], [0.559, 7.324, 5.5], [-3.141, 5.078, 6.112], [1.888, 5.078, 6.112], [0.558, 0.839, 7.254], [-0.705, 5.706, 7.254], [0.638, 3.444, 7.668], [-4.39, 3.444, 7.668], [-3.166, 7.62, 7.96], [-1.903, 2.754, 7.96], [-3.175, 5.107, 9.278], [1.854, 5.107, 9.278], [-0.665, 4.405, 9.57], [-5.693, 4.405, 9.57], [0.628, 2.134, 9.935], [-0.636, 7.001, 9.935], [-3.197, 7.622, 11.197], [-1.933, 2.756, 11.197], [-1.911, 5.359, 11.563], [-0.649, 0.492, 11.562], [0.598, 4.664, 11.874], [-4.429, 4.663, 11.873], [0.587, 2.141, 13.168], [-0.678, 7.011, 13.172], [-3.211, 6.327, 13.483], [1.817, 6.329, 13.484], [-3.14, 8.932, 13.851], [-1.866, 4.068, 13.856], [0.56, 4.698, 15.074], [-4.474, 4.69, 15.057], [-4.41, 7.307, 15.543], [-3.141, 2.448, 15.549], [-1.844, 6.539, 15.622], [-0.578, 1.679, 15.62], [-1.848, 4.104, 16.967], [-0.651, 8.136, 17.793], [-3.098, 8.931, 16.91], [-5.69, 8.231, 17.858], [-4.177, 5.986, 17.668], [-5.222, 10.944, 17.71], [-1.206, 2.97, 20.034], [0.698, 5.424, 20.384], [-1.883, 6.068, 19.397], [-4.339, 7.33, 20.322], [-0.136, 8.75, 20.383], [-2.726, 9.922, 19.584], [-1.582, 4.702, 22.644], [0.301, 7.136, 22.644], [-2.424, 7.947, 22.644], [-5.149, 8.758, 22.644], [-4.306, 5.513, 22.644], [-3.266, 11.191, 22.644], [-1.161, 3.08, 25.1], [0.722, 5.513, 25.1], [-2.003, 6.324, 25.1], [-4.728, 7.136, 25.1], [-0.12, 8.758, 25.1], [-2.845, 9.569, 25.1]]}, "work_of_adhesion_is_capped": "The calculated work to part is larger than the metal's own work of cohesion, so the work of adhesion is the latter. The work to part is the interface's, and a margin of under about 0.1 J/m² doesn't settle which would break first.", "notes_on_the_results": {"warnings": ["The first layer's atoms have moved sideways against one another by 0.9 Å in rms, so that layer has turned or rearranged under the rest of the film, and the results are for that structure. In PET-MAD this placing takes 2.10 J/m² to part, against a median of 2.01 for all 16."]}, "run_times": ["search of a film's placings with PET-MAD (60 atoms): 81 s on 16 vCPUs (AMD EPYC).", "r²SCAN+rVV10 relaxation of a slab, 5 runs (24 to 60 atoms): 35 to 382 s each on 16 vCPUs (AMD EPYC, Intel Xeon)."]}